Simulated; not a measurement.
{"formula": "BaLa2O4", "space_group": "Fd-3m", "property": "point defect", "of": {"defect": "La vacancy"}, "method": {"name": "r²SCAN supercell at one k-point, searched from several starting structures in PBEsol, corrected for its size, and set against HSE06's band edges", "program": "VASP 6.6.1, with our DFT code for the band edges and the permittivity, and pydefect 0.10.1 for the correction"}, "notes": ["At a charge of −1 or above, the vacancy's holes can bond the anions around it in many ways. So further starting structures brought those anions together, or moved one towards the empty site. The most promising new structures, if any, were also relaxed in r²SCAN, and count where it finds them clearly lower. A still lower one isn't ruled out. Much of the conduction-band bottom lies on La, whose 4f levels r²SCAN misplaces, so the defect's levels are less sure than usual.", "Only the nearest neighbours are listed, so longer bonds may be left out.", "The remaining notes are on the crystal's structure and ground state.", "The gap in r²SCAN is typically 20 to 30% too narrow, by our tests."], "caution": "Some of these results are doubtful; see the notes after them.", "values": {"stable_charges": null, "transition_levels": null, "formation_energy_with_fermi_level_at_valence_band_top_eV": null, "formation_energy_with_fermi_level_in_mid_gap_eV": null}, "structure": {"origin_choice": 2, "cell": {"a": 10.492}, "sites": [["Ba", "8a", 0.125, 0.125, 0.125], ["La", "16d", 0.5, 0.5, 0.5], ["O", "32e", 0.2679, 0.2679, 0.2679]], "relaxed_in": "r²SCAN", "starting_structure": "a calculated one from the Materials Project"}, "ground_state": {"method": "r²SCAN", "program": "our DFT code", "energy_above_hull_meV_per_atom": 22, "magnetic_order": "none"}, "notes_on_the_results": {"notes": ["Charges from +3 to −3 were calculated, in a supercell of 56 atoms whose images lie 10.5 Å apart. There, at one mean-value k-point, away from Γ, VASP relaxed 37 defect structures with PBEsol, and then, with r²SCAN, the best at each charge that the defect held. A relaxation stops, often at its first step in the second functional, once it is predicted to gain under 4 meV more in the first or 8 meV in the second, and that gain is counted. One that runs out of steps may have up to 50 meV left. The size correction (after Kumagai and Oba) uses a static permittivity of 18.3.", "The band edges are HSE06's, by our DFT code, 4.8 eV apart. Aligned by the mean electrostatic potential, HSE06's valence-band top lies 0.66 eV below r²SCAN's, and its conduction-band bottom 0.15 eV above r²SCAN's, whose gap is 4.02 eV with the supercell's settings. Unless it is said below, a deep level stays put while those edges move, so its depth changes by that edge's shift.", "The defect's levels aren't settled, since at a charge of +2 a run didn't finish or didn't settle.", "The study goes on without counting those runs of the defect, so none of the numbers below is settled. That leaves no calculated state at a charge of +2, though one there may be stable. It may lie far lower, so any formation energy below may be far too high, and any charge beyond those that were calculated is a guess. As the Fermi level rises through the gap, the defect's charge goes from +1 to 0, then −1, then −2, then −3. (+1/0) lies 1.04 eV above the valence-band top and 3.80 eV below the conduction-band bottom. (0/−1) lies 1.09 eV above the valence-band top and 3.75 eV below the conduction-band bottom. (−1/−2) isn't settled: it comes out 1.16 eV above the valence-band top and 3.67 eV below the conduction-band bottom, but would move towards the trapped hole's level by as much as that one is too deep. The crossing (−1/−3) doesn't depend on that, and lies 1.27 eV above the valence-band top. (−2/−3) lies 1.37 eV above the valence-band top and 3.46 eV below the conduction-band bottom: its hole traps itself on a single O (one with 1 Ba and 2 La neighbours). That comes from the closed shell's own orbital, counted from the band edge, which avoids the self-interaction that spreads such a carrier. This level moves with that edge, so HSE06's shift is no part of its depth.", "At a charge of −3, its 6 nearest O (at first 2.45 Å away) move about 0.5 Å outwards. At a charge of −1, one O atom nearby moves 3.1 Å, into the empty site, and then has 1 O at 1.51 Å. At a charge of 0, with one unpaired electron and 85% of the atoms' spin on two O, one O atom nearby moves 3.6 Å, into the empty site, and then has 1 O at 1.38 Å. At a charge of +1, one O atom nearby moves 2.1 Å, into the empty site, and then has 2 O at 1.48 Å. At a charge of −2 the defect has the trapped hole. 83% of its orbital is on one O. The O's 2 bonds to La, of 2.33 Å, lengthen by 0.20 Å, and its bond to Ba, of 2.51 Å, lengthens by 0.09 Å. The O moves 0.21 Å relative to those neighbours.", "Formation energy, not settled: 1.23 eV with the Fermi level in mid-gap (3.82 eV at the valence-band top and −6.02 eV at the conduction-band bottom), under the conditions of growth that favour the defect most, with a chemical potential, counted from the element at 0 K, of −7.56 eV for La, in equilibrium with O₂ gas at 1000 K and 1 bar and solid La₂O₃ from the Materials Project. Under the conditions that favour it least, it costs 6.54 eV more. Where the energy is below zero, the defect would form until it had moved the Fermi level. These energies put the crystal 9 meV per atom above its competing phases of other formulas, which is within the functional's error, so it is taken as level with them, which narrows the chemical potentials' range or fixes them.", "At a charge of −2 the defect can capture an electron from the conduction-band bottom, which frees 3.46 eV. Its luminescence isn't settled, since its levels aren't, so these numbers are only for information. The atoms then move, by 3.6 amu^½ Å in mass-weighted distance, and give 1.01 eV to phonons, so the emission peaks at 2.45 eV. Of that relaxation, 0.36 eV is the correction for the cell's size, mostly for the ions' polarisation beyond it. The motion and its forces are only those within the cell. By the forces that set off that motion, the phonons' mean energy is 35 meV, and so the Huang–Rhys factor is 29. That makes the band 0.45 eV wide at half its height in the cold, and 0.58 eV at 300 K. The two states' parabolas cross 1.5 eV up, which is the classical barrier to capture without light. Any error in HSE06's gap passes into these energies.", "The remaining notes are on the crystal's structure and ground state.", "The crystal lies 22 meV per atom above another structure of this formula, one from the Materials Project in space group Pnma."], "on_the_method": {"known_error": "This sort of defect wasn't checked systematically, but donors' levels deeper than 0.1 eV were 0.4 eV from measured ones on average, and anion vacancies' 0.6 eV; formation energies were 0.5 eV off for Schottky and Frenkel pairs, nearly all in halides, and a like calculation of neutral oxygen vacancies was 0.8 eV off."}}, "run_times": {"this_property": ["Our DFT code, r²SCAN single point (14 atoms, 3×3×3 k-mesh): 4 s on 4 vCPUs (Intel Xeon 6975P-C).", "Our DFT code, HSE06 single point with band energies (14 atoms, 16 k-points, bands at 1 k-point): 26 s on 16 vCPUs (AMD EPYC).", "Our DFT code, r²SCAN single point with band energies (14 atoms, 4×4×4 k-mesh, bands at 4 k-points): 9 s on 4 vCPUs (AMD EPYC).", "Our DFT code, r²SCAN DFPT Γ-point phonons, permittivity and Born charges with their ground state (14 atoms, 3×3×3 k-mesh, further k-points of its own for the field's response): 16 s on 16 vCPUs (AMD EPYC).", "pydefect, finite-size charge corrections, 40 runs: 2 to 3 s each on 4 vCPUs, summing to 94 s.", "Its runs, timed or not, include those on the perfect crystal, and any on an element, but not those behind its hull of competing phases."]}}